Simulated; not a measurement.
{"formula": "SrBi2O6", "space_group": "P-31m", "property": "relaxed structure and ground state", "method": {"name": "r²SCAN", "program": "VASP 6.6.1", "in_general": "The crystal is relaxed with density functional theory in VASP, a plane-wave PAW code, using r²SCAN, a meta-GGA functional, with spin. DFT starts from a learned potential's guess (PET-MAD or PET-OMat) where that lies near the starting structure, and from the starting structure too where the guess goes far. A few collinear magnetic orders are tried wherever a moment survives, and the relaxation keeps the starting symmetry unless such an order lowers it. All this is at 0 K, for perfectly ordered crystals, without zero-point energy, spin–orbit coupling, a Hubbard U or long-range dispersion forces. VASP gives the energies, forces and stresses, and our own optimiser moves the atoms and the cell, with the stress corrected for the finite cutoff."}, "structure": {"cell": {"a": 5.574, "c": 5.369}, "sites": [["Sr", "1a", 0, 0, 0], ["Bi", "2d", "1/3", "2/3", 0.5], ["O", "6k", 0.3704, 0, 0.283]], "relaxed_in": "r²SCAN", "starting_structure": "a measured one from the Crystallography Open Database", "before_relaxation": {"space_group": "P-31m", "cell": {"a": 5.541, "c": 5.34}, "sites": [["Sr", "1a", 0, 0, 0], ["Bi", "2d", "1/3", "2/3", 0.5], ["O", "6k", 0.3722, 0, 0.2764]]}}, "values": {"volume_Å3_per_atom": 16.05, "density_g_per_cm3": 6.91, "formation_energy_eV_per_atom": -1.49, "cohesive_energy_eV_per_atom": 4.06, "band_gap_eV": 1.75, "least_direct_gap_eV": 2.0, "magnetic_order": "none"}, "measured": ["Measured at an unlisted temperature: a = 5.541 Å and c = 5.340 Å (Kumada et al., Journal of Asian Ceramic Societies 2, 150, 2014; COD 1544910). The relaxed volume is 1.7% larger. In the measured cell, the relaxed fractional coordinates put every atom within 0.04 Å of its measured place."], "notes_on_the_results": {"notes": ["Relaxed SrBi₂O₆: space group P-31m, 9 atoms in the primitive cell, 16.05 Å³ per atom, 6.91 g/cm³", "Neighbours: Sr has 6 O at 2.56 Å [SrO₆ octahedron]. Bi has 6 O at 2.11 Å [BiO₆ octahedron, angles 81 to 95°]. O has 2 Bi at 2.11 Å (99° apart) and 1 Sr at 2.56 Å. The shortest Bi–Bi distance is 3.22 Å.", "Formation energy: −1.490 eV per atom, from fcc Sr (space group Fm-3m, ferromagnetic in r²SCAN, unlike the real metal; the moments lower it by about 8 meV per atom), rhombohedral Bi (space group R-3m) and O₂ molecules.", "Magnetism: no moments survive from a start with parallel spins.", "Band gap (r²SCAN): 1.75 eV, indirect, from a point near k = (0.33, 0.33, 0.24) to Γ. The least direct gap is 2.00 eV, at Γ. Here k is in the reciprocal axes of the conventional cell."]}, "run_times": {"this_calculation": ["VASP, r²SCAN single point, 2 runs (9 atoms): 78 s (150 k-points) and 87 s (4×4×4 k-mesh, spin-polarised, light settings) on 4 vCPUs.", "The learned potential PET-OMat, finite-difference Hessian to precondition DFT's relaxation (9 atoms): 11 s on 4 vCPUs (AMD EPYC).", "VASP, r²SCAN relaxation (9 atoms, 4×4×4 k-mesh, 2 steps): 3.2 min on 4 vCPUs (AMD EPYC).", "VASP, r²SCAN single point with band energies (9 atoms, 80 k-points, bands at 102 k-points): 5.9 min on 4 vCPUs (AMD EPYC).", "Together these used 48 vCPU-minutes."]}}